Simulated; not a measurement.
{"formula": "Li6UO6", "space_group": "R-3m", "property": "lattice thermal conductivity", "of": {"temperature_K": 600}, "method": {"name": "the phonons' Boltzmann equation with three-phonon, four-phonon and isotope scattering, and wave-like tunnelling between branches, on forces from r²SCAN", "program": "The DFT code, phono3py 4.13 and FourPhonon 1.3, with our own scripts for the force constants", "known_error": "In our test of r²SCAN near 300 K on 7 crystals with such strongly damped phonons, it was typically a factor of 1.4 from the measured value, and mostly too low."}, "notes": ["The crystal is taken as perfectly ordered, and any mixing of its elements on one kind of site, as in a solid solution, would usually lower the conductivity, and greatly if their masses differ widely.", "The conductivity is a mean over directions, for the perfect lattice as it is at 0 K, whether or not that survives to this temperature.", "The force constants were fitted to the forces in 88 randomly displaced supercells, with Born charges found by perturbation theory with r²SCAN.", "The strongest bonds set the cubic forces' share, which says little of a loosely held atom.", "The carriers' medians are weighted by the heat that each mode carries, and that of the free path needn't be the product of the other two. These medians follow whichever modes still carry the heat, so more scattering can raise them.", "Branches are counted from the lowest at each wavevector.", "The phonons' mesh has 525 wavevectors, and a listed mode's share of the heat is that of all its equivalent wavevectors together. The modes nearest Γ also stand for the longer waves that the mesh misses, so their shares, and those of the lowest frequencies, depend on the mesh.", "Tunnelling between branches is in the conductivity, and is left out of the shares of the heat and of the medians.", "The grains' walls are taken to scatter every phonon. The values by axis within one grain have the bulk crystal's tunnelling.", "Wavevectors q are in the reciprocal axes of the conventional cell.", "The vibrations are calculated without spin–orbit coupling, which can shift them with such heavy atoms.", "The remaining notes are on the crystal's structure and ground state.", "Where empty 5f levels set the gap, that in r²SCAN can be far narrower than a hybrid functional's, and we haven't tested it against measurement.", "With spin–orbit coupling a gap in r²SCAN is usually too narrow, so it needn't be nearer the real one than the gap without."], "caution": "Some of these results are doubtful; see the notes after them.", "values": {"conductivity_W_per_m_K": 4.8, "conductivity_by_axis_W_per_m_K": {"a": 4.8, "b": 4.8, "c": 4.8}, "isotopically_pure_conductivity_W_per_m_K": 4.8, "conductivity_in_100_nm_grains_W_per_m_K": 3.8, "conductivity_by_axis_within_one_100_nm_grain_W_per_m_K": {"a": 3.9, "b": 3.9, "c": 3.7}, "frequency_below_which_heat_is_carried_in_100_nm_grains_cm-1": {"50%": 78, "90%": 259}, "percent_of_heat_by_the_lowest_three_branches_in_100_nm_grains": 71, "lattice_thermal_diffusivity_mm2_per_s": 1.4, "isochoric_heat_capacity_MJ_per_m3_K": 3.33, "heat_carriers": {"median_free_path_nm": 18, "median_speed_km_per_s": 3.2, "median_lifetime_ps": 5.8, "percent_of_heat_capacity_that_carries_half_the_heat": 0.99}, "frequency_below_which_heat_is_carried_cm-1": {"50%": 66, "90%": 216}, "percent_of_heat_by_frequency_cm-1": {"0 to 50": 28, "50 to 100": 46, "100 to 150": 9, "150 to 200": 6, "200 to 250": 3, "250 to 300": 2, "300 to 350": 1, "over 350": 5}, "percent_of_heat_by_branch": {"1": 27, "2": 31, "3": 19, "4": 10, "5": 2, "6": 2, "7 to 39": 9}, "modes_that_carry_the_most_heat": [{"branch": 3, "at": "q = (1/5, 0, 0)", "equivalent_wavevectors": 6, "frequency_cm-1": 54, "speed_km_per_s": 5.7, "lifetime_ps": 9.4, "percent_of_heat": 4.7}, {"branch": 2, "at": "q = (1/5, 0, 0)", "equivalent_wavevectors": 6, "frequency_cm-1": 29, "speed_km_per_s": 3.4, "lifetime_ps": 22, "percent_of_heat": 3.9}, {"branch": 1, "at": "q = (1/5, 0, 0)", "equivalent_wavevectors": 6, "frequency_cm-1": 29, "speed_km_per_s": 3.2, "lifetime_ps": 24, "percent_of_heat": 3.9}, {"branch": 2, "at": "q = (1/5, 0, 1/7)", "equivalent_wavevectors": 6, "frequency_cm-1": 38, "speed_km_per_s": 3.5, "lifetime_ps": 23, "percent_of_heat": 3.5}, {"branch": 2, "at": "q = (0, 1/5, 1/7)", "equivalent_wavevectors": 6, "frequency_cm-1": 42, "speed_km_per_s": 3.6, "lifetime_ps": 20, "percent_of_heat": 3.2}, {"branch": 3, "at": "q = (0, 0, 1/7)", "equivalent_wavevectors": 2, "frequency_cm-1": 40, "speed_km_per_s": 5.9, "lifetime_ps": 20, "percent_of_heat": 2.4}, {"branch": 3, "at": "q = (1/5, 0, 1/7)", "equivalent_wavevectors": 6, "frequency_cm-1": 68, "speed_km_per_s": 5.4, "lifetime_ps": 6.3, "percent_of_heat": 2.3}, {"branch": 3, "at": "q = (0, 1/5, 1/7)", "equivalent_wavevectors": 6, "frequency_cm-1": 58, "speed_km_per_s": 4.8, "lifetime_ps": 7.5, "percent_of_heat": 2.1}], "heat_capacity_weighted_anharmonic_linewidth_percent_of_frequency": 6.3, "cubic_forces_at_classical_thermal_displacements_percent_of_harmonic": 22, "four_phonon_percent_of_heat_carrying_phonons_scattering": 11, "tunnelling_percent_of_conductivity": 14}, "structure": {"cell": {"a": 8.368, "c": 7.353}, "sites": [["Li", "18f", 0.3551, 0, 0], ["U", "3a", 0, 0, 0], ["O", "18h", 0.1241, 0.8759, 0.1456]], "relaxed_in": "r²SCAN", "starting_structure": "a calculated one from the Materials Project"}, "ground_state": {"method": "r²SCAN", "program": "dft", "energy_above_hull_meV_per_atom": 0, "magnetic_order": "none"}, "notes_on_the_results": {"notes": ["The conductivity would be 12% higher without four-phonon scattering, and unchanged in the relaxation-time approximation.", "Our own correction for the longest sound waves, which phono3py's mesh samples poorly, gives 12% of the conductivity.", "Tunnelling isn't calculated again for the mean values without four-phonon scattering, with one isotope of each element and in grains, but is held at 0.68 W/(m K).", "By the fitted force constants, the lowest optical mode at Γ is 42 cm⁻¹, moving the atoms mostly perpendicular to c, with 58% of its kinetic energy on Li and 42% on O; and the lowest mode of the waves that double the cell, at q = (1/2, 0, 1/2), is 51 cm⁻¹, moving the atoms mostly perpendicular to c, with 64% of its kinetic energy on U, 26% on O and 11% on Li.", "At 600 K its phonons are strongly damped. Heat then also shifts their frequencies, which is left out, and can change the value by a third or more.", "A separate calculation of its harmonic spectrum, by frozen waves, found no imaginary mode at its own wavevectors."]}, "run_times": {"this_property": ["Drawing of randomly displaced supercells: 2 s on 4 vCPUs (AMD EPYC).", "r²SCAN single point, 62 runs: from 11 s (39 atoms, 24 k-points) to 32 s (65 atoms, 12 k-points) on 16 vCPUs, summing to 19 min.", "r²SCAN single point, 30 runs: from 23 s (39 atoms, 6 k-points) to 48 s (52 atoms, 2×2×2 k-mesh) on 4 vCPUs (AMD EPYC), summing to 16 min.", "r²SCAN DFPT permittivity and Born charges with their ground state (13 atoms, 100 k-points, 192-point k-mesh for the field's response in a reduced basis, 672-point k-mesh for the sum of the electric susceptibility): 76 s on 16 vCPUs (AMD EPYC).", "phono3py and FourPhonon, phonon Boltzmann transport with three-phonon scattering and randomly sampled four-phonon processes, after a fit of force constants to given forces (13 atoms, 525 three-phonon q-points): 3.0 min on 16 vCPUs (Intel Xeon).", "Together these used 7.4 vCPU-hours."]}}